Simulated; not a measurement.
{"formula": "Na2Li(NH2)3", "space_group": "P4_2/m", "property": "point defect", "of": {"defect": "interstitial H"}, "method": {"name": "r²SCAN supercell at one k-point, searched from several starting structures in PBEsol, corrected for its size, and set against HSE06's band edges", "program": "VASP 6.6.1, with our DFT code for the band edges and the permittivity, and pydefect 0.10.1 for the correction", "known_error": "Hydrogen's levels were 0.07 eV from measured ones on average in eight semiconductors, though in wide gaps it came out deep where a shallow state is also seen; formation energies were 0.5 eV off for Schottky and Frenkel pairs, nearly all in halides, and a like calculation of neutral oxygen vacancies was 0.8 eV off."}, "notes": ["Charges from +1 to −1 were calculated, in a supercell of 96 atoms whose images lie 8.8 Å apart. There, at one mean-value k-point, away from Γ, VASP relaxed twelve defect structures with PBEsol, and then, with r²SCAN, the best at each charge that the defect held. A relaxation stops, often at its first step in the second functional, once it is predicted to gain under 4 meV more in the first or 8 meV in the second, and that gain is counted. One that runs out of steps may have up to 50 meV left. The size correction (after Kumagai and Oba) uses a static permittivity of 14.7 to 16.1 by axis.", "Only its likeliest places were calculated, so a lower one may have been missed. Only the nearest neighbours are listed, so longer bonds may be left out. HSE06 often makes so wide a gap too narrow, by a few tenths of an eV or, in the widest, by over 2 eV, so levels may lie further from one edge or both than is given, and one just inside the true gap may be missed. The edges' error also passes into the formation energies of charged states, and of those with a shallow or localised carrier.", "The remaining notes are on the crystal's structure and ground state.", "The gap in r²SCAN is typically 20 to 30% too narrow, by our tests."], "structure": {"cell": {"a": 6.2, "c": 10.866}, "sites": [["Na", "2a", 0, 0, 0], ["Na", "2f", 0.5, 0.5, 0.25], ["Na", "4i", 0, 0.5, 0.1425], ["Li", "4j", 0.3578, 0.3473, 0], ["N", "4j", 0.2742, 0.6607, 0], ["N", "8k", 0.2015, 0.7236, 0.3389], ["H", "8k", 0.0557, 0.6554, 0.3586], ["H", "8k", 0.1652, 0.1627, 0.2266], ["H", "8k", 0.2432, 0.3082, 0.4263]], "relaxed_in": "r²SCAN", "starting_structure": "a calculated one from the Materials Project"}, "values": {"host_band_gap_eV": 3.99, "stable_charges": [1, -1], "transition_levels": [{"charges": "+1/-1", "above_valence_band_eV": 3.21, "below_conduction_band_eV": 0.78}], "formation_energy_with_fermi_level_at_valence_band_top_eV": {"+1": -2.12, "-1": 4.3}, "formation_energy_with_fermi_level_in_mid_gap_eV": -0.13, "growth_for_these_energies": {"chemical_potentials_from_elements_at_0_K_eV": {"H": -0.11}, "in_equilibrium_with": ["solid NH₃ from the Materials Project", "solid NaH from the Materials Project", "solid LiNH₂ from the Materials Project"]}, "opposite_growth": {"chemical_potentials_from_elements_at_0_K_eV": {"H": -0.52}, "in_equilibrium_with": ["solid NaH from the Materials Project", "solid LiNH₂ from the Materials Project", "solid Li₂NH from the Materials Project"], "adds_to_formation_energy_eV": 0.41}}, "ground_state": {"method": "r²SCAN", "program": "our DFT code", "energy_above_hull_meV_per_atom": 0, "magnetic_order": "none"}, "notes_on_the_results": {"notes": ["Aligned by the mean electrostatic potential, HSE06's valence-band top lies 0.65 eV below r²SCAN's, and its conduction-band bottom 0.21 eV above r²SCAN's, whose gap is 3.13 eV with the supercell's settings. Unless it is said below, a deep level stays put while those edges move, so its depth changes by that edge's shift.", "The level (+1/−1) takes more than one electron at once (negative U), and there the charge 0 lies 0.75 eV higher by a hydrogen-like estimate.", "At a charge of +1, it has 1 N at 1.03 Å. At a charge of −1, it has 4 H at 1.57 to 2.04 Å and 1 Na at 2.18 Å, and one N atom has moved 0.7 Å away from it.", "By these energies the crystal can't form from H₂ and N₂ at 1000 K and 1 bar (−0.71 eV for H and −1.03 eV for N), so the growth that needs the least of those gases is taken, whether or not it is the best. From H₂ gas at 1000 K and 1 bar, whatever else that would form, H⁺ costs −1.53 eV with the Fermi level at the valence-band top.", "With the Fermi level less than 2.12 eV above the valence-band top its energy is below zero, so it would form until it had pushed the Fermi level back."]}, "run_times": {"this_property": ["Our DFT code, r²SCAN single point (48 atoms, 36 k-points): 14 s on 4 vCPUs (Intel Xeon).", "Our DFT code, HSE06 single point with band energies (48 atoms, 18 k-points, bands at 1 k-point): 89 s on 16 vCPUs (Intel Xeon).", "Our DFT code, r²SCAN single point with band energies (48 atoms, 75 k-points, bands at 4 k-points): 7 s on 16 vCPUs (Intel Xeon).", "Our DFT code, r²SCAN DFPT Γ-point phonons, permittivity and Born charges with their ground state (48 atoms, 36 k-points, further k-points of its own for the field's response): 76 s on 16 vCPUs (AMD EPYC).", "pydefect, finite-size charge corrections, 14 runs: 2 to 4 s each on 4 vCPUs, summing to 32 s.", "Its runs, timed or not, include those on the perfect crystal, and any on an element, but not those behind its hull of competing phases."]}}